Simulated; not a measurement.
{"formula": "VZn13", "space_group": "C2/m", "property": "altermagnetism and spin splitting", "method": {"name": "r²SCAN", "program": "dft", "known_error": "Its classing of a given order agreed with a second analysis for all 137 antiferromagnets in our tests, so it is as sure as the calculated order and structure."}, "notes": ["In the calculated order, spins are opposed in all of the V–V pairs at 5.20 Å and in none at 6.51 Å. The real crystal's pattern can be another."], "caution": "The crystal's structure or ground state is in some doubt; see the notes after the results.", "values": {"is_altermagnet": false, "largest_spin_moment_within_a_sphere_μB": 1.32}, "structure": {"cell": {"a": 10.489, "b": 7.715, "c": 5.197, "beta": 100.79}, "sites": [["V", "2a", 0, 0, 0], ["Zn", "2c", 0, 0, 0.5], ["Zn", "4i", 0.232, 0, 0.8818], ["Zn", "4i", 0.3809, 0, 0.5417], ["Zn", "8j", 0.0754, 0.287, 0.8072], ["Zn", "8j", 0.1739, 0.1872, 0.3026]], "relaxed_in": "r²SCAN", "starting_structure": "a calculated one from the Open Quantum Materials Database"}, "ground_state": {"method": "r²SCAN", "program": "dft", "energy_above_hull_meV_per_atom": 23, "magnetic_order": "antiferromagnetic"}, "notes_on_the_results": {"notes": ["It isn't an altermagnet, since a translation takes one spin's atoms to the other's, which makes the two spins' bands the same at every k-point. None of the orders that were searched is one.", "The remaining notes are on the crystal's structure and ground state.", "Only some starts reach its moments, and DFT often gives such a metal moments that the real one lacks, so this one's may not be real."]}}